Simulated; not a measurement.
{"formula": "Y6Ge2SiTe3", "space_group": "C2/m", "property": "optical response and colour of a metal", "method": {"name": "r²SCAN+rVV10", "program": "dft", "known_error": "In our tests on 21 metals, its reflectance near 633 nm missed the measured one by 4 percentage points in the median, but by 19 to 28 in copper, TiN and AuAl₂, and in an earlier test by 38 in VN."}, "notes": ["The spectrum is that of independent particles, without local fields or spin–orbit coupling. The free electrons' damping isn't calculated, but taken as 0.1 eV. The transitions between bands are smeared by 0.1 eV, and their lifetimes, which would smooth peaks and dips, are left out.", "A reflectance is a flat surface's at normal incidence, and the colour is that of its mirror reflection in daylight. They and ε are means over polarisations. The film is free-standing and has that mean ε, and the sunlight is AM1.5G. The sphere is far smaller than the wavelength, and a value for a range is a mean over photon energy.", "The lowest plasmon is taken as the first energy at which ε₁ rises through zero with an ε₂ under 2, or under 5 if that zero is sharp. The strongest peak of energy loss can lie far higher. Over 8 eV ε₁ often grazes zero, so the plasmon can be many eV wide, and another zero could have counted. Its energy hasn't been tested against measurement."], "values": {"unscreened_plasma_energy_of_free_electrons_eV": 1.82, "least_unscreened_plasma_energy_over_polarisations_eV": 1.67, "polarisation_of_plasmon_and_onset": "in the direction in which the crystal conducts best", "lowest_plasmon_eV": 15.29, "interband_onset_eV": null, "reflectance_percent": {"450 nm": 34, "550 nm": 35, "633 nm": 39, "650 nm": 39}, "permittivity_at_633_nm": {"ε1": 6.0, "ε2": 11}, "interband_ε2": {"0.5 eV": 8.6, "0.75 eV": 10, "1 eV": 12, "1.25 eV": 14, "1.5 eV": 14, "2 eV": 11, "3 eV": 8.9, "5 eV": 11}, "colour_CIELAB": {"L*": 66, "a*": 2, "b*": 3, "C*": 4}, "sunlight_absorbed_by_an_opaque_piece_percent": 61, "daylight_through_a_10_nm_film_percent": 41, "width_of_hyperbolic_range_eV": 0.0, "absorption_of_a_small_sphere_in_water_um2_per_um3": {"400 to 700 nm": 14, "700 to 1350 nm": 5.4}, "mean_interband_ε2_from_800_to_2500_nm": 12}, "structure": {"cell": {"a": 18.691, "b": 4.225, "c": 8.598, "beta": 104.69}, "sites": [["Y", "4i", 0.1594, 0, 0.1], ["Y", "4i", 0.1734, 0, 0.5662], ["Y", "4i", 0.4933, 0, 0.7677], ["Ge", "4i", 0.3334, 0, 0.6668], ["Si", "2a", 0, 0, 0], ["Te", "2c", 0, 0, 0.5], ["Te", "4i", 0.3332, 0, 0.1667]], "relaxed_in": "r²SCAN+rVV10", "starting_structure": "a calculated one from the Alexandria database"}, "ground_state": {"method": "r²SCAN+rVV10", "program": "dft", "energy_above_hull_meV_per_atom": 6, "magnetic_order": "none"}, "notes_on_the_results": {"notes": ["The free electrons' plasma energy is 1.82 eV (1.9 along b, 1.9 at 50° from a and 1.7 at 35° from c). The plasmon is given for light polarised in the direction in which the crystal conducts best. That polarisation's ε₁ first rises through zero at 0.36 eV, but with an ε₂ of 14 that is too damped to count as a plasmon. The lowest zero that is sharp, or has little loss, is the plasmon at 15.29 eV.", "Up to 8 eV, the mean ε₂ of the transitions between bands has local peaks of 14 at 1.4 eV and 11 at 5.0 eV. For light polarised in the direction in which the crystal conducts best, the ε₂ of the transitions between bands is already over 1 at 0.3 eV, the lowest energy that is looked at, so no onset is given. A clear window, in which it stays under 1 just above the plasmon, is looked for only where the plasmon lies under 5 eV.", "The absorption of a small sphere of it in water has no strong, clear peak between 0.5 and 5 eV, but rises to 40 μm² per μm³ by 5 eV. The sphere's plasmon needs ε₁ near −3.5 and a small ε₂.", "From 5.70 eV to 6.45 eV, ε₁ is negative for one polarisation and positive for another, and that is the widest of several such stretches. But to count as hyperbolic it has to be larger in size than ε₂ in both, and no such range is 0.05 eV wide. Within that stretch it comes nearest at 6.24 eV, where ε is −1.6 + 6.9i along b and 0.49 + 7.0i at 35° from c."]}, "run_times": {"this_property": ["r²SCAN+rVV10 single point with independent-particle optics (12 atoms, 200 k-points, 100-point k-mesh for the optics, 194 bands, k·p interpolation between the k-points): 60 s on 16 vCPUs (AMD EPYC)."]}}